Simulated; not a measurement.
{"material": "amorphous B₅₇Si₄₃ oxide", "family": "silicate glasses and oxynitrides", "design": {"base": "B", "second": "Si", "second_percent": 43, "third": null, "third_percent": 0, "fourth": null, "fourth_percent": 0, "nitrogen": 0}, "nominal_atomic_percent": {"B": 20.99, "O": 63.17, "Si": 15.84}, "method": "One cell of this glass, which learned potentials quenched from the melt and DFT then relaxed. One cell's values scatter about the glass's. Springs kept the hot anions from pairing. So fast a quench leaves more disorder than a real glass has, and the composition may really crystallise or unmix. VASP then calculated the cells in r²SCAN+rVV10 at one k-point, without spin. A learned potential proposes how the ions follow a strain or a field, and directions in which it slides are pinned. That can leave one cell's modulus a fifth too high. The moduli are Voigt's averages, an upper bound. Neighbours are counted within 1.32 times the cation's usual distance to its three nearest anions, and their means are over the cations. The mean bond length averages each kind of bond's median. The formation energy is from the elements' crystals and molecules, with no correction. The electrons' responses are plain r²SCAN's. The spectrum is of independent electrons on a finer mesh, with the empty bands raised by HSE06's shift. Tauc's line is fitted where α is 30,000 to 200,000 per cm, and no gap is given where it ends well below the cells' lowest transitions. The index is at 633 nm, from ε∞ in a finite field, with that spectrum's dispersion.", "check_against_measurements": {"summary": "Against measurements on dense films and bulk glasses of oxides and oxynitrides, this method's mean error, and its root-mean-square error in a change, were: density 1% low and 5% (45 cases); Young's modulus 18% low and 21% (29 cases); index 1% high and 3% (34 cases); dielectric constant κ 3% low and 37% (76 cases); Tauc gap 13% low and 23% (31 cases, and 1 with no value). Over amorphous materials of all sorts, they were 1% high and 2% for 50 bond lengths, and 1% high and 13% for 53 coordination numbers. No formation energy or thermal conductivity was compared.", "properties": {"density": {"bar": "met", "least_change_taken_as_resolved": "12%"}, "Young's modulus": {"bar": "missed, with an error in a change of 21% (23% among films), against a bar of 11% and 64% for predicting no change", "least_change_taken_as_resolved": "26%"}, "refractive index": {"bar": "missed, with an error in a change of 4.1% among films, against a bar of 3.5% and 19% for predicting no change", "least_change_taken_as_resolved": "7%"}, "dielectric constant κ": {"bar": "missed, with an error in a change of 37% (45% among films), against a bar of 15% and 90% for predicting no change", "least_change_taken_as_resolved": "57%"}, "Tauc gap": {"bar": "missed, with an error in a change of 23%, against a bar of 9% and 39% for predicting no change", "least_change_taken_as_resolved": "26%"}, "mean bond length": {"bar": "missed, with an error in a change of 2.7% among films, against a bar of 2% and 22% for predicting no change", "least_change_taken_as_resolved": "4%"}, "mean coordination number": {"bar": "missed, with an error in a change of 13% (15% among films), against a bar of 10% and 69% for predicting no change", "least_change_taken_as_resolved": "17%"}}}, "atoms_in_the_cell": {"B": 20, "O": 62, "Si": 16}, "density_g_per_cm3": 1.937, "youngs_modulus_gpa": 30.53, "mean_coordination": 3.444, "mean_bond_length_angstrom": 1.497, "formation_energy_ev_per_atom": -2.74, "static_dielectric_constant": 3.396, "refractive_index": 1.442, "tauc_gap_ev": 8.22, "bulk_modulus_gpa": 21.09, "shear_modulus_gpa": 12.127, "electronic_dielectric_constant": 2.059, "hse06_gap_between_levels_at_gamma_ev": 7.506, "failures": [], "structure_from_the_learned_potential": {"cubic_cell_side_angstrom": 11.233, "positions_angstrom": {"B": [[3.346, 2.641, 5.746], [1.061, 0.596, 7.528], [10.713, 4.977, 6.321], [2.873, 9.806, 0.389], [10.144, 5.058, 10.184], [8.753, 9.901, 2.614], [4.047, 0.498, 4.929], [8.405, 4.151, 5.905], [11.106, 2.8, 10.905], [5.023, 8.558, 4.116], [10.455, 1.269, 9.104], [4.495, 7.896, 0.582], [6.422, 7.378, 8.911], [1.82, 10.889, 5.176], [0.105, 6.32, 8.362], [7.301, 3.47, 8.03], [4.16, 3.147, 8.071], [5.47, 3.405, 2.566], [2.913, 0.901, 1.062], [3.695, 2.755, 10.551]], "O": [[0.287, 5.459, 7.308], [4.311, 5.938, 5.888], [7.911, 2.005, 2.491], [1.071, 10.439, 4.129], [7.253, 6.853, 9.851], [6.863, 11.061, 9.524], [6.02, 8.659, 9.033], [7.82, 1.477, 5.039], [11.14, 1.606, 10.246], [5.375, 0.225, 4.973], [2.097, 1.385, 2.019], [4.934, 4.6, 2.194], [9.002, 5.135, 10.941], [0.025, 4.592, 5.145], [11.002, 1.305, 3.123], [2.04, 0.431, 8.457], [10.118, 10.046, 2.641], [6.039, 3.236, 3.798], [0.123, 2.884, 0.999], [8.028, 9.183, 1.706], [3.356, 6.666, 8.233], [7.541, 10.339, 6.071], [6.866, 2.265, 8.533], [10.481, 6.116, 9.395], [7.484, 1.774, 11.139], [0.836, 7.465, 8.344], [4.267, 10.583, 9.665], [4.003, 2.434, 6.915], [5.418, 8.816, 5.41], [1.235, 0.34, 6.199], [3.176, 10.694, 5.099], [7.395, 3.626, 6.671], [1.985, 10.074, 10.588], [3.323, 1.643, 0.011], [5.979, 6.619, 7.857], [8.444, 3.882, 4.558], [4.488, 6.535, 0.468], [4.668, 4.41, 8.071], [3.291, 10.809, 1.204], [1.283, 3.526, 3.203], [9.106, 1.138, 9.132], [7.988, 10.553, 3.543], [6.36, 11.153, 1.412], [2.245, 5.774, 4.183], [4.01, 7.67, 3.897], [9.37, 4.886, 6.537], [3.286, 8.514, 0.545], [9.954, 11.109, 5.081], [5.529, 2.394, 1.625], [11.055, 1.034, 7.9], [3.545, 1.762, 4.716], [5.329, 10.566, 7.392], [3.856, 4.008, 11.079], [10.914, 3.937, 10.159], [7.663, 4.461, 8.87], [5.67, 8.616, 0.625], [6.391, 4.771, 11.222], [5.655, 9.184, 3.096], [3.863, 2.504, 9.222], [2.309, 7.645, 6.032], [2.427, 3.635, 5.642], [2.672, 9.223, 8.087]], "Si": [[6.844, 1.464, 1.363], [1.505, 4.38, 4.533], [7.574, 1.264, 9.601], [7.552, 2.646, 3.965], [5.647, 10.205, 8.922], [2.724, 10.403, 9.182], [10.858, 11.037, 3.725], [6.413, 9.552, 1.717], [4.582, 5.908, 7.483], [7.551, 5.309, 10.239], [8.353, 11.204, 4.984], [3.223, 6.768, 4.998], [5.922, 10.26, 5.947], [4.9, 4.992, 0.602], [0.798, 2.276, 2.329], [2.278, 7.734, 7.656]]}}, "structure_relaxed_by_dft": {"cubic_cell_side_angstrom": 11.242, "positions_angstrom": {"B": [[3.361, 2.634, 5.74], [1.059, 0.604, 7.541], [10.72, 4.957, 6.32], [2.902, 9.817, 0.414], [10.152, 5.066, 10.185], [8.767, 9.904, 2.62], [4.067, 0.498, 4.916], [8.399, 4.148, 5.91], [11.113, 2.805, 10.926], [5.027, 8.56, 4.104], [10.446, 1.297, 9.104], [4.511, 7.895, 0.584], [6.414, 7.394, 8.928], [1.835, 10.906, 5.189], [0.109, 6.333, 8.353], [7.274, 3.493, 8.034], [4.173, 3.137, 8.068], [5.46, 3.391, 2.574], [2.931, 0.902, 1.07], [3.7, 2.758, 10.554]], "O": [[0.289, 5.496, 7.277], [4.313, 5.947, 5.891], [7.901, 2.004, 2.49], [1.073, 10.445, 4.152], [7.235, 6.859, 9.874], [6.88, 11.08, 9.495], [6.016, 8.678, 9.045], [7.837, 1.477, 5.043], [11.126, 1.616, 10.256], [5.397, 0.22, 4.957], [2.085, 1.365, 2.012], [4.934, 4.591, 2.196], [9.004, 5.142, 10.938], [0.022, 4.532, 5.156], [11.015, 1.31, 3.146], [2.026, 0.425, 8.482], [10.132, 10.059, 2.65], [6.03, 3.219, 3.809], [0.116, 2.875, 1.013], [8.038, 9.184, 1.713], [3.358, 6.657, 8.238], [7.549, 10.347, 6.083], [6.826, 2.294, 8.547], [10.493, 6.112, 9.381], [7.457, 1.78, 11.138], [0.852, 7.475, 8.354], [4.283, 10.617, 9.672], [4.015, 2.422, 6.912], [5.433, 8.822, 5.397], [1.256, 0.36, 6.211], [3.19, 10.709, 5.103], [7.372, 3.642, 6.672], [2.012, 10.097, 10.624], [3.332, 1.655, 0.02], [5.971, 6.634, 7.87], [8.433, 3.886, 4.559], [4.495, 6.533, 0.47], [4.688, 4.402, 8.059], [3.335, 10.824, 1.218], [1.315, 3.519, 3.202], [9.092, 1.213, 9.12], [7.997, 10.554, 3.556], [6.375, 11.151, 1.401], [2.224, 5.781, 4.217], [4.006, 7.673, 3.899], [9.38, 4.855, 6.554], [3.306, 8.522, 0.569], [9.965, 11.108, 5.094], [5.513, 2.372, 1.637], [11.058, 1.049, 7.905], [3.565, 1.763, 4.702], [5.324, 10.569, 7.383], [3.866, 4.013, 11.078], [10.929, 3.949, 10.19], [7.658, 4.477, 8.874], [5.692, 8.611, 0.612], [6.395, 4.766, 11.235], [5.65, 9.185, 3.078], [3.85, 2.506, 9.221], [2.336, 7.68, 6.048], [2.437, 3.626, 5.645], [2.695, 9.232, 8.125]], "Si": [[6.836, 1.458, 1.358], [1.508, 4.369, 4.542], [7.56, 1.288, 9.594], [7.549, 2.642, 3.969], [5.651, 10.224, 8.917], [2.735, 10.424, 9.21], [10.873, 11.047, 3.739], [6.421, 9.55, 1.709], [4.59, 5.905, 7.486], [7.549, 5.313, 10.25], [8.364, 11.209, 4.994], [3.22, 6.78, 5.006], [5.929, 10.265, 5.943], [4.904, 4.991, 0.605], [0.803, 2.272, 2.337], [2.297, 7.751, 7.675]]}}, "run_times": ["melt and quench on the learned potential PET-MAD-S 1.6, 6 runs (98 to 103 atoms): 3,019 to 7,441 s each on 4 vCPUs (AMD EPYC, Intel Xeon).", "r²SCAN+rVV10 relaxation in VASP, 6 runs (98 to 103 atoms): 273 to 1,278 s each on 16 vCPUs (AMD EPYC, Intel Xeon).", "r²SCAN response to a field in VASP, 4 runs (98 to 103 atoms): 840 to 1,864 s each on 16 vCPUs (AMD EPYC, Intel Xeon).", "r²SCAN response to a field in VASP (again, by damped steps, as the Born charges had missed their sum rule), 3 runs (98 to 103 atoms): 947 to 5,569 s each on 16 vCPUs (AMD EPYC, Intel Xeon).", "r²SCAN+rVV10 force constants in VASP, 4 runs (98 to 103 atoms): 379 to 1,531 s each on 16 vCPUs (AMD EPYC, Intel Xeon).", "r²SCAN+rVV10 elastic constants in VASP, 5 runs (98 to 103 atoms): 653 to 1,144 s each on 16 vCPUs (AMD EPYC, Intel Xeon).", "HSE06 levels in VASP, 4 runs (98 to 103 atoms): 123 to 183 s each on 16 vCPUs (AMD EPYC, Intel Xeon).", "r²SCAN optical spectrum in VASP, 4 runs (98 to 103 atoms): 406 to 687 s each on 16 vCPUs (AMD EPYC, Intel Xeon).", "r²SCAN+rVV10 elastic constants in VASP, with no result: 705 s on 16 vCPUs (AMD EPYC)."]}